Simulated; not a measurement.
{"formula": "HfMoIr6", "space_group": "P4/mmm", "property": "Bader charges", "method": {"name": "r²SCAN, with Bader's analysis of the density", "program": "our DFT code", "known_error": "In our tests on over 100 crystals, our DFT code's and VASP's mean charges of an element differed by 0.01 e in the median, and by about 0.3 e at most, in perchlorates, where our DFT code's match a calculation with all the electrons."}, "notes": ["A Bader charge is not an oxidation state: in a salt it's usually smaller, and in an alloy it also counts how the atoms share the space.", "Our own script averages the atoms' charges, and gives any maximum of the density on a bond between two like atoms of a non-metal or metalloid to those atoms.", "Electrons between the atoms, as in an electride, count as an atom's unless the density has a maximum there.", "The values leave out spin–orbit coupling."], "values": {"mean_charges_e": {"Hf": 1.9, "Mo": 1.26, "Ir": -0.53}, "mean_basin_volumes_Å3": {"Hf": 10.8, "Mo": 11.6, "Ir": 16.1}}, "structure": {"cell": {"a": 5.529, "c": 3.89}, "sites": [["Hf", "1a", 0, 0, 0], ["Mo", "1c", 0.5, 0.5, 0], ["Ir", "2f", 0, 0.5, 0], ["Ir", "4k", 0.2577, 0.2577, 0.5]], "relaxed_in": "r²SCAN", "starting_structure": "a calculated one from the Alexandria database"}, "ground_state": {"method": "r²SCAN", "program": "our DFT code", "energy_above_hull_meV_per_atom": 0, "magnetic_order": "none"}, "run_times": {"this_property": ["Our DFT code, r²SCAN single point with Bader charges (8 atoms, 784 k-points): 31 s on 4 vCPUs (AMD EPYC)."]}}